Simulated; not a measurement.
{"formula": "Ti3Pt2Ga", "space_group": "P4/mmm", "property": "relaxed structure and formation energy", "method": {"name": "r²SCAN", "program": "dft", "known_error": "On alloys and other crystals with few anions or none in our tests, it missed measured formation enthalpies by 0.05 eV per atom and volumes by 1.5% on average. Its competing phases and elements may have used any of our builds. Put on one zero, their energies agreed within 0.13 meV per atom in nine of ten, but about one magnetic run in fifty ended in another state."}, "notes": ["A learned potential took the relaxation's first steps, and DFT finished it. No distortion of lower symmetry was looked for, except any that an order of spins or orbitals brings, so the crystal may be unstable against one.", "The values with spin–orbit coupling rest on a further run, with no atom moved and the spins started along c. All the others leave it out.", "The hull is built from a list of measured and predicted phases of these elements, in the same method. Most of those were relaxed by a learned potential and then loosely by DFT, which in a few left the potential's cell as it was.", "In our tests the cohesive energies of 22 transition metals missed by 0.4 eV per atom on average, and a compound carries its elements' errors in proportion.", "The states at the Fermi level are averaged over about 0.1 eV.", "A label such as Ti1 counts that element's sites, in the structure's order.", "The formation energy is relative to ω-Ti (lower in r²SCAN than its usual form), fcc Pt and α-Ga.", "Our list of phases has no other structure of this formula, so none was compared.", "r²SCAN can give a metal moments that are too large, or that the real one lacks, and can choose the wrong order."], "caution": "Some of these results are doubtful; see the notes after them.", "structure": {"cell": {"a": 2.817, "c": 11.719}, "sites": [["Ti", "1a", 0, 0, 0], ["Ti", "2g", 0, 0, 0.3293], ["Pt", "2h", 0.5, 0.5, 0.1657], ["Ga", "1d", 0.5, 0.5, 0.5]], "relaxed_in": "r²SCAN", "before_relaxation": {"source": "a calculated one from the Alexandria database", "space_group": "P4/mmm", "cell": {"a": 2.836, "c": 11.651}, "sites": [["Ti", "1a", 0, 0, 0], ["Ti", "2g", 0, 0, 0.3314], ["Pt", "2h", 0.5, 0.5, 0.1659], ["Ga", "1d", 0.5, 0.5, 0.5]]}}, "values": {"formation_energy_eV_per_atom": -0.832, "energy_above_hull_meV_per_atom": 30, "cohesive_energy_eV_per_atom": 5.54, "band_gap_eV": 0.0, "states_at_fermi_level_per_eV_per_atom": 0.55, "unenhanced_sommerfeld_coefficient_mJ_per_K2_per_mol_of_atoms": 1.29, "density_g_per_cm3": 10.77, "volume_Å3_per_atom": 15.5, "magnetic_order": "antiferromagnetic", "kind_of_order_is_decided_in_this_method": false, "net_moment_μB_per_formula_unit": 0.0, "formation_energy_with_spin_orbit_eV_per_atom": -0.826, "band_gap_with_spin_orbit_eV": 0.0, "states_at_fermi_level_with_spin_orbit_per_eV_per_atom": 0.54, "dimensions_of_bonding": 3, "is_polar": false, "nearest_neighbours_Å": {"Ti–Pt": 2.76, "Ga–Ga": 2.82}, "neighbours": {"Ti1": "8 Pt at 2.78 Å and 4 Ti at 2.82 Å [cuboctahedron]", "Ti2": "4 Pt at 2.76 Å, 4 Ti at 2.82 Å and 4 Ga at 2.82 Å [cuboctahedron]", "Pt": "8 Ti (4 at 2.76 and 4 at 2.78 Å) and 4 Pt at 2.82 Å [cuboctahedron]", "Ga": "4 Ga at 2.82 Å and 8 Ti at 2.82 Å [cuboctahedron]"}, "shortest_distances_of_other_pairs_Å": {"Pt–Ga": 3.92}, "lowest_mixture_of_other_formulas": [{"formula": "Ti5Pt3", "space_group": "P-4m2", "share_of_atoms": 0.508, "formation_energy_eV_per_atom": -0.866, "structure_is_by_analogy": true}, {"formula": "TiPtGa", "space_group": "P-62c", "share_of_atoms": 0.429, "formation_energy_eV_per_atom": -0.909, "structure_is_by_analogy": true}, {"formula": "Ti5Ga3", "space_group": "I4/mcm", "share_of_atoms": 0.064, "formation_energy_eV_per_atom": -0.507, "structure_is_from": "the Materials Project"}], "energy_above_that_mixture_meV_per_atom": 30}, "notes_on_the_results": {"notes": ["The magnetic order is undecided, since the lowest states are too close to rank with confidence."]}, "run_times": {"relaxation_and_ground_state": ["The learned potential PET-MAD, first guess at the structure, which DFT may not use (6 atoms): 15 s on 4 vCPUs (AMD EPYC).", "r²SCAN single point, 9 runs: from 10 s (6 atoms, 484 k-points, light settings) to 38 s (6 atoms, 972 k-points, spin-polarised) on 4 vCPUs (AMD EPYC), summing to 3.4 min.", "r²SCAN single point, 9 runs (spin-polarised): from 14 s (12 atoms, 256 k-points, light settings) to 2.0 min (24 atoms, 512 k-points) on 16 vCPUs (AMD EPYC), summing to 4.4 min.", "r²SCAN relaxation, 8 runs (spin-polarised): from 11 s (6 atoms, 392 k-points, 5 steps) to 2.7 min (24 atoms, 512 k-points, 6 steps) on 16 vCPUs (AMD EPYC), summing to 5.5 min.", "r²SCAN single point, 4 runs (12 atoms, 256 k-points, spin-polarised, light settings): 1.7 to 3.2 min each on 4 vCPUs (AMD EPYC), summing to 11 min.", "r²SCAN single point with band energies (12 atoms, 1,024 k-points, bands at 147 k-points, spin-polarised): 35 s on 16 vCPUs (AMD EPYC).", "r²SCAN single point with density of states (12 atoms, 100 k-points, 800-point k-mesh for the density of states, spin-polarised): 17 s on 16 vCPUs (AMD EPYC).", "r²SCAN+SOC single point with density of states (12 atoms, 100 k-points, 800-point k-mesh for the density of states): 41 s on 16 vCPUs (AMD EPYC).", "Together these used 4.0 vCPU-hours."]}}